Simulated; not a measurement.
{"formula": "FeCoIrGa", "space_group": "F-43m", "property": "magnetic moments under pressure", "method": {"name": "r²SCAN, from cells of slightly less and more volume with the shape and atoms relaxed, at 0 K", "program": "dft", "known_error": "In our tests of r²SCAN on three strongly magnetic metals, the net moment's fall with pressure was within 12% of the measured one in two of them, but three times too small in YFe₂, and in 29 crystals whose d ln m/d ln V was 1 or more, another meta-GGA found no magnetic order in half, and typically differed by a factor of two in the rest."}, "notes": ["The values leave out spin–orbit coupling.", "The remaining notes are on the crystal's structure and ground state.", "r²SCAN can give a metal moments that are too large, or that the real one lacks, and can choose the wrong order."], "values": {"log_moment_slope_with_log_volume": 0.28, "hydrostatic_bulk_modulus_GPa": 220}, "structure": {"cell": {"a": 5.894}, "sites": [["Fe", "4a", 0, 0, 0], ["Co", "4c", 0.25, 0.25, 0.25], ["Ir", "4d", 0.75, 0.75, 0.75], ["Ga", "4b", 0.5, 0.5, 0.5]], "relaxed_in": "r²SCAN", "starting_structure": "a calculated one from the Open Quantum Materials Database"}, "ground_state": {"method": "r²SCAN", "program": "dft", "energy_above_hull_meV_per_atom": 0, "magnetic_order": "ferromagnetic"}, "notes_on_the_results": {"notes": ["With 2% less and more volume (steps of 0.02 in ln V), and the shape and atoms relaxed, in the same magnetic order, the pressure changes by +4.61 and −4.18 GPa, which is a bulk modulus of 220 GPa.", "The integral of the spin density's size, which is 1.41 μB per atom, changes by −0.56% when squeezed and by +0.58% when stretched, so d ln m/d ln V is 0.28. The net moment changes by −0.002 and +0.004 μB per formula unit."]}, "run_times": {"this_property": ["r²SCAN relaxation in a fixed cell, 3 runs (4 atoms, 16×16×16 k-mesh, spin-polarised, 1 step): 10 to 11 s each on 16 vCPUs (AMD EPYC), summing to 31 s."]}}